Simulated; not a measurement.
{"formula": "MoFeIr6", "space_group": "P4/mmm", "property": "altermagnetism and spin splitting", "method": {"name": "r²SCAN", "program": "dft", "known_error": "Its classing of a given order agreed with a second analysis for all 137 antiferromagnets in our tests, so it is as sure as the calculated order and structure."}, "notes": ["In the calculated order, spins are opposed in half of the Fe–Fe pairs at 3.84 Å and in all at 5.43 Å. The real crystal's pattern can be another.", "The values leave out spin–orbit coupling.", "The remaining notes are on the crystal's structure and ground state.", "r²SCAN can give a metal moments that are too large, or that the real one lacks, and can choose the wrong order."], "values": {"is_altermagnet": false, "largest_spin_moment_within_a_sphere_μB": 3.4}, "structure": {"cell": {"a": 3.838, "c": 7.681}, "sites": [["Mo", "1a", 0, 0, 0], ["Fe", "1b", 0, 0, 0.5], ["Ir", "1c", 0.5, 0.5, 0], ["Ir", "1d", 0.5, 0.5, 0.5], ["Ir", "4i", 0, 0.5, 0.2479]], "relaxed_in": "r²SCAN", "starting_structure": "a calculated one from the Alexandria database"}, "ground_state": {"method": "r²SCAN", "program": "dft", "energy_above_hull_meV_per_atom": 0, "magnetic_order": "antiferromagnetic"}, "notes_on_the_results": {"notes": ["It isn't an altermagnet, since a translation takes one spin's atoms to the other's, which makes the two spins' bands the same at every k-point. None of the orders that were searched is one."]}}